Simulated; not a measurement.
{"formula": "Fe2PtCu", "space_group": "Cmmm", "property": "optical response and colour of a metal", "method": {"name": "r²SCAN", "program": "dft", "known_error": "In our tests on 21 metals, its reflectance near 633 nm missed the measured one by 4 percentage points in the median, but by 19 to 28 in copper, TiN and AuAl₂, and in an earlier test by 38 in VN."}, "notes": ["The spectrum is that of independent particles, without local fields or spin–orbit coupling. The free electrons' damping isn't calculated, but taken as 0.1 eV. The transitions between bands are smeared by 0.1 eV, and their lifetimes, which would smooth peaks and dips, are left out.", "A reflectance is a flat surface's at normal incidence, and the colour is that of its mirror reflection in daylight. They and ε are means over polarisations. The film is free-standing and has that mean ε, and the sunlight is AM1.5G. The sphere is far smaller than the wavelength, and a value for a range is a mean over photon energy.", "r²SCAN puts the filled d bands of Cu too high, so any transitions from them begin too low, in a true metal by some tenths of an eV. These are the figures of the magnetic order that is given, and can change much with that order. The plasma energy and colour can be far off if the moments are false.", "The lowest plasmon is taken as the first energy at which ε₁ rises through zero with an ε₂ under 2, or under 5 if that zero is sharp.", "The remaining notes are on the crystal's structure and ground state.", "r²SCAN puts the magnetic metals Cr, Fe and Co too low in energy beside many of their compounds, so one that has been made can seem unstable, most of all where that element is among its competing phases.", "r²SCAN can give a metal moments that are too large, or that the real one lacks, and can choose the wrong order."], "structure": {"cell": {"a": 5.16, "b": 7.547, "c": 2.667}, "sites": [["Fe", "4e", 0.25, 0.25, 0], ["Pt", "2c", 0.5, 0, 0.5], ["Cu", "2d", 0, 0, 0.5]], "relaxed_in": "r²SCAN", "starting_structure": "a calculated one from the Alexandria database"}, "values": {"unscreened_plasma_energy_of_free_electrons_eV": 6.31, "least_unscreened_plasma_energy_over_polarisations_eV": 6.23, "polarisation_of_plasmon_and_onset": "none, as they are those of the mean ε", "lowest_plasmon_eV": null, "interband_onset_eV": null, "reflectance_percent": {"450 nm": 53, "550 nm": 60, "633 nm": 61, "650 nm": 61}, "permittivity_at_633_nm": {"ε1": -5.9, "ε2": 22}, "interband_ε2": {"0.5 eV": 33, "0.75 eV": 31, "1 eV": 25, "1.25 eV": 27, "1.5 eV": 24, "2 eV": 21, "3 eV": 14, "5 eV": 7.1}, "plasmonic_quality_−ε1/ε2_at_633_nm": 0.27, "colour_CIELAB": {"L*": 81, "a*": -1, "b*": 5, "C*": 5}, "sunlight_absorbed_by_an_opaque_piece_percent": 36, "daylight_through_a_10_nm_film_percent": 23, "width_of_hyperbolic_range_eV": 0.0, "absorption_of_a_small_sphere_in_water_um2_per_um3": {"400 to 700 nm": 16, "700 to 1350 nm": 5.0}, "mean_interband_ε2_from_800_to_2500_nm": 28}, "ground_state": {"method": "r²SCAN", "program": "dft", "energy_above_hull_meV_per_atom": 66, "magnetic_order": "ferromagnetic"}, "notes_on_the_results": {"notes": ["The free electrons' plasma energy is 6.31 eV (6.5 along a, 6.2 along b and 6.2 along c). The mean ε₁ first rises through zero at 10.73 eV, but with an ε₂ of 2.4 that is too damped to count as a plasmon. With such a loss a zero counts only if its width is under a fifth of its energy, and this one's width is more than that energy. The mean ε has no plasmon up to 24 eV.", "The mean ε₂ of the transitions between bands is already over 1 at 0.3 eV, the lowest energy that is looked at, so no onset is given.", "At 633 nm, depending on the polarisation, it reflects 67% along a, 57% along b and 58% along c, a contrast of 10 points.", "The absorption of a small sphere of it in water has no strong, clear peak between 0.5 and 5 eV, but rises to 74 μm² per μm³ by 5 eV. The sphere's plasmon needs ε₁ near −3.5 and a small ε₂.", "From 6.67 eV to 7.31 eV, ε₁ is negative for one polarisation and positive for another. But to count as hyperbolic it has to be larger in size than ε₂ in both, and no such range is 0.05 eV wide. Within that stretch it comes nearest at 7.01 eV, where ε is −0.75 + 3.9i along a, 0.85 + 4.5i along b and −0.56 + 4.1i along c."]}, "run_times": {"this_property": ["r²SCAN single point with independent-particle optics (4 atoms, 3,888 k-points, 1,944-point k-mesh for the optics, 72 bands, k·p interpolation between the k-points, spin-polarised): 51 s on 16 vCPUs (Intel Xeon)."]}}